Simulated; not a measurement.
{"formula": "BiZnF5", "space_group": "C2/c", "property": "lattice thermal conductivity", "of": {"temperature_K": 300}, "method": {"name": "harmonic phonons by finite displacements in r²SCAN", "program": "Our DFT code for the forces and phonopy 4.13 for the interpolation, with our own scripts for the force constants and sums", "known_error": "In our tests of r²SCAN, 11 of 136 crystals with a measured structure had an imaginary mode, and in 7 crystals whose lowest mode was at 20i to 73i cm⁻¹, VASP's lay within 9 cm⁻¹ of it."}, "notes": ["The vibrations are calculated without spin–orbit coupling, which can shift them with such heavy atoms.", "The remaining notes are on the crystal's structure and ground state.", "Without spin–orbit coupling, the gap in r²SCAN of a compound of Pb, Bi or Po can be far wider than the real one, as it is in PbTe and Bi₂Te₃.", "With spin–orbit coupling a gap in r²SCAN is usually too narrow, so it needn't be nearer the real one than the gap without."], "caution": "Some of these results are doubtful; see the notes after them.", "structure": {"cell": {"a": 9.16, "b": 6.74, "c": 7.724, "beta": 114.88}, "sites": [["Bi", "4e", 0, 0.4465, 0.25], ["Zn", "4a", 0, 0, 0], ["F", "4e", 0, 0.0918, 0.25], ["F", "8f", 0.0033, 0.3071, 0.9582], ["F", "8f", 0.2357, 0.0091, 0.6194]], "relaxed_in": "r²SCAN", "starting_structure": "a calculated one from the Alexandria database"}, "values": {"conductivity_W_per_m_K": null}, "ground_state": {"method": "r²SCAN", "program": "our DFT code", "energy_above_hull_meV_per_atom": 61, "magnetic_order": "none"}, "notes_on_the_results": {"notes": ["No conductivity was calculated, since the Boltzmann equation needs every phonon to be real.", "There are imaginary modes at 3 of the 6 wavevectors that were calculated. The lowest calculated mode is 17i cm⁻¹ at Γ. It has 97% of its kinetic energy on F. F moves furthest. So the crystal would probably distort at 0 K, unless zero-point motion prevents it. Heat can make such a structure stable, which harmonic phonons can't show.", "The remaining notes are on the crystal's structure and ground state.", "Learned potentials relaxed some other structures of this formula and put them higher, and DFT didn't calculate them, so one may still be lower."]}, "run_times": {"this_property": ["Our DFT code, r²SCAN single point, 27 runs (14 atoms, 4×4×4 k-mesh): 13 to 23 s each on 4 vCPUs (AMD EPYC), summing to 8.6 min.", "Our DFT code, r²SCAN single point, 81 runs (28 atoms, 32 k-points): 11 to 19 s each on 16 vCPUs (AMD EPYC), summing to 19 min.", "Our DFT code, r²SCAN DFPT permittivity and Born charges with their ground state (14 atoms, 48 k-points, further k-points of its own for the field's response): 14 s on 16 vCPUs (AMD EPYC).", "phonopy, phonon spectrum and thermal properties from given force constants (14 atoms): 4 s on 4 vCPUs (AMD EPYC).", "phonopy, phonon density of states from given force constants (14 atoms): 3 s on 4 vCPUs (AMD EPYC).", "Together these used 5.6 vCPU-hours."]}}